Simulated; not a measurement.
{"formula": "La3ScS6", "space_group": "P2_1/m", "property": "relaxed structure and formation energy", "method": {"name": "r²SCAN+rVV10", "program": "dft"}, "notes": ["A learned potential took the relaxation's first steps, and DFT finished it. No distortion of lower symmetry was looked for, except any that an order of spins or orbitals brings, so the crystal may be unstable against one.", "The hull is built from a list of measured and predicted phases of these elements, in the same method. Most of those were relaxed by a learned potential and then loosely by DFT, which in a few left the potential's cell as it was.", "In our tests the cohesive energies of 22 transition metals missed by 0.4 eV per atom on average, and a compound carries its elements' errors in proportion.", "A label such as La1 counts that element's sites, in the structure's order.", "The gap in r²SCAN+rVV10 is typically 20 to 30% too narrow, by our tests."], "values": {"formation_energy_eV_per_atom": -2.422, "energy_above_hull_meV_per_atom": 57, "cohesive_energy_eV_per_atom": 5.96, "band_gap_eV": 1.39, "gap_is_direct": true, "least_direct_gap_eV": 1.39, "density_g_per_cm3": 4.39, "volume_Å3_per_atom": 24.75, "magnetic_order": "none", "dimensions_of_bonding": 3, "is_polar": false, "nearest_neighbours_Å": {"Sc–S": 2.53, "La–S": 2.7}, "neighbours": {"La1": "6 S at 2.70 to 2.97 Å [LaS₆ octahedron, angles 80 to 109°; 1 more S at 3.94 Å]", "La2": "8 S at 2.96 to 3.19 Å", "La3": "7 S at 2.81 to 3.00 Å", "Sc": "6 S at 2.53 to 2.76 Å [ScS₆ octahedron, angles 80 to 105°]", "S1": "4 La (1 at 2.70, 2 at 2.81 and 1 at 2.85 Å)", "S2": "1 Sc at 2.58 Å and 3 La (2 at 2.84 and 1 at 2.89 Å)", "S3 and S6": "5 La at 2.95 to 3.19 Å", "S4": "3 Sc (1 at 2.53 and 2 at 2.76 Å) and 2 La at 3.09 Å", "S5": "2 Sc at 2.57 Å (105° apart) and 2 La at 2.94 and 3.14 Å"}, "shortest_distances_of_other_pairs_Å": {"Sc–Sc": 3.84, "La–La": 3.99}, "lowest_mixture_of_other_formulas": [{"formula": "La2S3", "space_group": "Pnma", "share_of_atoms": 0.5, "formation_energy_eV_per_atom": -2.538, "structure_is_from": "the Materials Project"}, {"formula": "LaScS3", "space_group": "Pnma", "share_of_atoms": 0.5, "formation_energy_eV_per_atom": -2.415, "structure_is_from": "the Materials Project"}], "energy_above_that_mixture_meV_per_atom": 55}, "structure": {"cell": {"a": 10.96, "b": 4.061, "c": 11.634, "beta": 107.09}, "sites": [["La", "2e", 0.033, 0.25, 0.167], ["La", "2e", 0.4398, 0.25, 0.2925], ["La", "2e", 0.8076, 0.25, 0.4833], ["Sc", "2e", 0.3506, 0.25, 0.9205], ["S", "2e", 0.026, 0.25, 0.3974], ["S", "2e", 0.1322, 0.25, 0.9625], ["S", "2e", 0.3957, 0.25, 0.5518], ["S", "2e", 0.5782, 0.25, 0.9121], ["S", "2e", 0.6946, 0.25, 0.2208], ["S", "2e", 0.7673, 0.25, 0.7278]], "relaxed_in": "r²SCAN+rVV10", "before_relaxation": {"source": "a guess, made by putting other elements into another crystal's structure, and relaxing or resizing it with learned potentials", "space_group": "P2_1/m", "cell": {"a": 11.073, "b": 4.088, "c": 11.644, "beta": 107.14}, "sites": [["La", "2e", 0.0421, 0.25, 0.1664], ["La", "2e", 0.4442, 0.25, 0.2956], ["La", "2e", 0.8091, 0.25, 0.4846], ["Sc", "2e", 0.352, 0.25, 0.9197], ["S", "2e", 0.026, 0.25, 0.3951], ["S", "2e", 0.1286, 0.25, 0.9537], ["S", "2e", 0.3943, 0.25, 0.5497], ["S", "2e", 0.5791, 0.25, 0.9146], ["S", "2e", 0.6909, 0.25, 0.2236], ["S", "2e", 0.763, 0.25, 0.7266]]}}, "notes_on_the_results": {"notes": ["Through its 6 S, La1 shares edges with 7 La, and corners with 3 La (La–S–La 128 to 160°) and 3 Sc. Through its 8 S, La2 shares faces with 3 La, edges with 5 La and 3 Sc, and corners with 4 La and 2 Sc. Through its 7 S, La3 shares a face with 1 La, edges with 8 La, and corners with 3 La and 2 Sc. Through its 6 S, Sc shares edges with 3 La and 4 Sc, and corners with 7 La.", "The formation energy is relative to double hcp La, hcp Sc (ferromagnetic in r²SCAN+rVV10, unlike the real metal; the moments lower that metal by about 40 meV per Sc atom) and orthorhombic S₈.", "The crystal lies 57 meV per atom above another structure of this formula, one built by analogy with a form of Gd₃ScS₆, in space group Pnnm. That structure has a formation energy of −2.478 eV per atom and 23.4 Å³ per atom, and is listed with 40 atoms in its primitive cell. On its own mesh of k-points, that structure's gap is 0.8 eV in r²SCAN+rVV10 (a full calculation, which looks between those k-points, may find it up to 1 eV narrower, or closed).", "No moments survive from a start with parallel spins.", "The band gap is direct, at Γ."], "on_the_method": {"known_error": "On compounds with a large volume per atom in our tests, it missed measured formation enthalpies by 0.06 eV per atom and volumes by 1.7% on average. Its competing phases and elements may have used any of our builds. Put on one zero, their energies agreed within 0.13 meV per atom in nine of ten, but about one magnetic run in fifty ended in another state."}}, "run_times": {"relaxation_and_ground_state": ["The learned potential PET-MAD, first guess at the structure, which DFT may not use (20 atoms): 11 s on 4 vCPUs (AMD EPYC).", "r²SCAN+rVV10 single point, 2 runs (20 atoms): 11 s (20 k-points, spin-polarised) and 13 s (84 k-points) on 16 vCPUs (AMD EPYC).", "r²SCAN+rVV10 relaxation (20 atoms, 20 k-points, 7 steps): 13 s on 16 vCPUs (AMD EPYC).", "r²SCAN+rVV10 single point with band energies, 2 runs (20 atoms, 24 k-points): 7 s (bands at 5 k-points) and 18 s (bands at 60 k-points) on 16 vCPUs (AMD EPYC).", "Together these used 17 vCPU-minutes."]}}